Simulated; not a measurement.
{"formula": "NiRuTeO6", "space_group": "P-31c", "property": "Mössbauer parameters", "of": {"nucleus": "99Ru"}, "method": {"name": "r²SCAN", "program": "dft", "known_error": "In our tests its isomer shifts missed 11 measured ones by 0.06 mm/s on average, of a range of 1.9."}, "notes": ["The parameters are for atoms at rest. Velocities are for the γ ray of 89.4 keV. They are calculated without the U, on the structure and in the magnetic order that r²SCAN+U gave. The coupling is eQVzz, for the excited level's tabulated quadrupole moment Q of +231 mb (Stone, IAEA, INDC(NDS)-0833, 2021).", "The hyperfine field rests on the calculated magnetic order, leaves out its orbital and dipolar parts, which can be as large, and isn't given as a value. In our tests on two oxides, with parallel spins, it was 0.9 and 2.9 times the measured one.", "The isomer shift is against Ru metal, from the density at the nucleus by a straight line that is fitted to the measured shifts of 11 sites. Four of those are complex ions, which we calculated in salts of our own choice. We haven't compared this nucleus's calculated couplings with measured ones.", "Spin–orbit coupling is left out, which can move the gradients at and beside Te. In our tests it moved some heavy elements' by next to nothing, and Bi's in Bi₂Se₃ by over half.", "The gradients are those of the magnetic state, whose order, uneven filling of the orbitals or slight distortion can give a site a gradient or an asymmetry that the structure's symmetry forbids.", "The gradient at Ru depends on how its open d shell is filled, which spin–orbit coupling, left out here, can change. In our tests on four salts of Fe with nearly degenerate d orbitals, the splittings were mostly 1.6 to 3 times too large.", "The remaining notes are on the crystal's structure and ground state.", "The magnetic orders were compared without spin–orbit coupling, which is strong on Ru, and can change which is lowest.", "r²SCAN+U can choose the wrong magnetic order, or give one to a crystal that really has none."], "caution": "The crystal's structure or ground state is in some doubt; see the notes after the results.", "values": {"sites": {"Ru": {"isomer_shift_mm_per_s": -0.2, "quadrupole_coupling_mm_per_s": 0.24, "Vzz_1e21_V_per_m2": 3.1, "asymmetry": 0, "Vzz_axis": "along c", "contact_hyperfine_field_T": null}}}, "structure": {"cell": {"a": 5.115, "c": 8.743}, "sites": [["Ni", "2b", 0, 0, 0], ["Ru", "2c", "1/3", "2/3", 0.25], ["Te", "2d", "2/3", "1/3", 0.25], ["O", "12i", 0.0032, 0.3498, 0.6309]], "relaxed_in": "r²SCAN+U (U = 2.4 eV on Ni)", "starting_structure": "a calculated one from the Alexandria database"}, "ground_state": {"method": "r²SCAN+U", "program": "dft", "energy_above_hull_meV_per_atom": 73, "magnetic_order": "ferrimagnetic"}, "notes_on_the_results": {"notes": ["At Ru the calculation gives a contact hyperfine field of +30.0 T, counted as positive along the crystal's net spin moment.", "By Löwdin's projections, Ru's d orbitals hold 6.18 electrons, and dxy + dx²−y² − (dxz + dyz)/2 − dz² is −0.02, with z along the axis of Vzz. These counts move charge from anions to cations, so they compare only between sites with like neighbours, and to about 0.03 electron. A positive imbalance makes Vzz more positive, but uneven p orbitals, which aren't counted, often outweigh it.", "The remaining notes are on the crystal's structure and ground state.", "The Ru ions lie on a symmetry axis and, by a rough count from the net moment, may have their d level partly filled, and no run started from a Jahn–Teller distortion that alternates from ion to ion. So r²SCAN+U could have missed a gap that needs such a distortion, or an order of the orbitals or charges.", "The electrons with a U may settle in several states, and this is the lowest that a search found in this cell.", "The crystal comes out as a metal with its U, which suits insulators: a U favours moments, and an order of charges or orbitals that would open a gap can be missed."]}, "run_times": {"this_property": ["r²SCAN single point (18 atoms, 48 k-points, spin-polarised): 18 s on 4 vCPUs (AMD EPYC).", "r²SCAN single point, 2 runs (18 atoms, 600 k-points, spin-polarised): 34 to 47 s each on 16 vCPUs (AMD EPYC).", "r²SCAN single point with electric field gradients, 2 runs (18 atoms, spin-polarised): 33 s (600 k-points) and 51 s (1,029 k-points) on 16 vCPUs (AMD EPYC).", "Together these used 45 vCPU-minutes."]}}